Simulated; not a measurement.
{"formula": "BaFePuO6", "space_group": "P-31c", "property": "effective masses", "method": {"name": "r²SCAN+U without spin–orbit coupling or phonons, as the bare bands' conductivity masses, averaged over each edge's carriers at 300 K", "program": "The DFT code and BoltzTraP2 26.3.1"}, "notes": ["A carrier's mass is the harmonic mean over directions.", "The distance to the next band is the least at one k-point, among the states within 0.1 eV of the edge.", "A density-of-states mass is that of one band with both spins which would hold as many carriers.", "The moments are held in their order, which a real crystal may have lost at 300 K. Another order, even of nearly the same energy, can halve or double a heavy mass.", "These masses can depend strongly on the U, and with the same U two codes differed by a quarter in one of our tests. Real carriers in such a crystal may hop as small polarons, which are left out.", "In reality an actinide's 5f bands are much changed by spin–orbit coupling and by correlation, which are left out, so the figures for any edge that is made of them are only a rough guide.", "Coordinates of k are in the reciprocal axes of the conventional cell.", "The remaining notes are on the crystal's structure and ground state.", "A partly filled 5f shell has several states in r²SCAN, and a calculation can end in one that is up to 0.1 eV per atom above the lowest, with another gap and another ranking of the magnetic orders.", "r²SCAN puts the filled 5f levels of plutonium too high and the empty ones too low, so the real gap may be much wider than r²SCAN's, as it was by 1.5 to 2 eV in our tests of three dioxides.", "With spin–orbit coupling a gap in r²SCAN+U is usually too narrow, so it needn't be nearer the real one than the gap without.", "r²SCAN+U can choose the wrong magnetic order, or give one to a crystal that really has none."], "caution": "Some of these results are doubtful; see the notes after them.", "structure": {"cell": {"a": 5.36, "c": 11.553}, "sites": [["Ba", "2b", 0, 0, 0], ["Fe", "2c", "1/3", "2/3", 0.25], ["Pu", "2d", "2/3", "1/3", 0.25], ["O", "12i", 0.0044, 0.3775, 0.6544]], "relaxed_in": "r²SCAN+U (U = 2.5 eV on Fe)", "starting_structure": "a calculated one from the Alexandria database"}, "values": {"electron_mass_mₑ": 19, "electron_masses_by_direction_mₑ": {"in the ab plane": 15, "along c": 48}, "electron_density_of_states_mass_mₑ": 18, "effective_density_of_conduction_states_at_300_K_per_cm3": 1.9e+21, "conduction_bottom_at": "Γ", "distance_to_the_next_conduction_band_of_its_spin_eV": 0.0, "distance_to_the_conduction_bottom_of_the_other_spin_eV": 0.15, "hole_mass_mₑ": 3.8, "hole_masses_by_direction_mₑ": {"in the ab plane": 3.3, "along c": 5.9}, "hole_density_of_states_mass_mₑ": 4.3, "effective_density_of_valence_states_at_300_K_per_cm3": 2.2e+20, "valence_top_at": "M", "distance_to_the_next_valence_band_of_its_spin_eV": 0.0, "distance_to_the_valence_top_of_the_other_spin_eV": 0.32}, "ground_state": {"method": "r²SCAN+U", "program": "dft", "energy_above_hull_meV_per_atom": 80, "magnetic_order": "ferromagnetic", "kind_of_order_is_decided_in_this_method": false}, "notes_on_the_results": {"notes": ["HSE06 puts the conduction bottom near k = (0.25, 0, 0), so the electrons' masses may differ from these.", "The gap of these bands, 1.59 eV, is well under HSE06's, 2.72, so their edges may be other states than the real ones, or have other shapes.", "The remaining notes are on the crystal's structure and ground state.", "The ground state's moments on plutonium are the spins alone, without the orbital moments that spin–orbit coupling brings. The real moments on plutonium, and their order, may be quite different, or they may vanish.", "The magnetic order is undecided, since the lowest states are too close to rank with confidence.", "The gap depends on the order: in r²SCAN+U and on the same k-points, another state, with opposed spins and no net moment, has a gap that is 0.07 eV wider."], "on_the_method": {"known_error": "We have no test on magnets or on bands as narrow as its electrons' and holes', whose masses depend strongly on the functional and the U, and whose real carriers often hop as small polarons."}}, "run_times": {"this_property": ["r²SCAN+U single point with band energies, 6 runs (18 atoms, 196 k-points, spin-polarised): from 25 s (bands at 1 k-point) to 2.2 min (bands at 320 k-points) on 16 vCPUs, summing to 6.0 min.", "BoltzTraP2, band interpolation and Boltzmann transport (18 atoms, 21 bands, 191 irreducible k-points): 8 s on 4 vCPUs (AMD EPYC).", "Together these used 97 vCPU-minutes."]}}